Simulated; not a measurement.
{"formula": "SrBi2OsO8", "space_group": "Cmmm", "property": "effective masses", "method": {"name": "r²SCAN without spin–orbit coupling or phonons, as the bare bands' conductivity masses, averaged over each edge's carriers at 300 K", "program": "The DFT code and BoltzTraP2 26.3.1", "known_error": "We have no test on the edges of a gap that may lie between d levels, whose masses depend strongly on the functional."}, "notes": ["A carrier's mass is the harmonic mean over directions.", "The distance to the next band is the least at one k-point, among the states within 0.1 eV of the edge.", "Spin–orbit coupling on its heavy atoms can change the masses markedly.", "Coordinates of k are in the reciprocal axes of the conventional cell."], "caution": "Some of these results are doubtful; see the notes after them.", "values": {"electron_mass_mₑ": 0.41, "electron_masses_by_direction_mₑ": {"along b": 0.27, "along a": 0.55, "along c": 0.57}, "electron_density_of_states_mass_mₑ": 0.48, "effective_density_of_conduction_states_at_300_K_per_cm3": 8.4e+18, "conduction_bottom_at": "zone-boundary point k = (0, 1, 0.5)", "distance_to_the_next_conduction_band_eV": 0.96, "hole_mass_mₑ": 0.43, "hole_masses_by_direction_mₑ": {"along a": 0.22, "along c": 0.62, "along b": 1.2}, "hole_density_of_states_mass_mₑ": 1.5, "effective_density_of_valence_states_at_300_K_per_cm3": 4.6e+19, "valence_top_at": "zone-boundary point k = (0.5, 0.5, 0.5)", "distance_to_the_next_valence_band_eV": 0.54}, "structure": {"cell": {"a": 7.202, "b": 7.597, "c": 6.891}, "sites": [["Sr", "2a", 0, 0, 0], ["Bi", "4l", 0, 0.5, 0.2464], ["Os", "2d", 0, 0, 0.5], ["O", "4i", 0, 0.3248, 0], ["O", "4j", 0, 0.2379, 0.5], ["O", "8o", 0.1815, 0, 0.3031]], "relaxed_in": "r²SCAN", "starting_structure": "a calculated one from the Alexandria database"}, "ground_state": {"method": "r²SCAN", "program": "dft", "energy_above_hull_meV_per_atom": 83, "magnetic_order": "none"}, "notes_on_the_results": {"notes": ["HSE06 puts the valence top at Γ, so the holes' masses may differ from these.", "The gap of these bands, 0.10 eV, is well under HSE06's with spin–orbit coupling, 0.51, but HSE06 can overstate the gaps of such compounds, so either may be the nearer.", "The remaining notes are on the crystal's structure and ground state.", "In r²SCAN, a gap as narrow as this crystal's is often half the real one, or less."]}, "run_times": {"this_property": ["r²SCAN single point with band energies (12 atoms, 128 k-points, bands at 62 k-points): 22 s on 4 vCPUs (Intel Xeon).", "r²SCAN single point with band energies, 5 runs (12 atoms, 128 k-points): from 7 s (bands at 218 k-points) to 13 s (bands at 320 k-points) on 16 vCPUs (Intel Xeon), summing to 49 s.", "BoltzTraP2, band interpolation and Boltzmann transport (12 atoms, 2 bands, 778 irreducible k-points): 31 s on 4 vCPUs (Intel Xeon).", "Together these used 17 vCPU-minutes."]}}